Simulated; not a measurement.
{"material": "Pd(001) on TiN(001) (rock salt structure)", "family": "metal films on conducting carbides and nitrides", "design": {"metal": "Pd(001)", "substrate": "TiN(001)"}, "interface": "Pd(001) on TiN(001) (rock salt structure)", "metal_structure": "fcc", "model": "A clean film on a clean face, at 0 K. It is strained to a common cell with at least six of its atoms to a layer, and never to a smaller one or a multiple of that, even where the two lattices match, so it usually meets the face at many different sites. The work of adhesion is the work to part them, or twice the metal's surface energy if that is less. The contact angle follows from it by the Young–Dupré equation.", "method": "r²SCAN+rVV10 with PAW at 450 eV, in the DFT code. The learned potential PET-MAD searched for the face's reconstruction and the film's placing, and DFT relaxed the lowest that it found, with the ceramic's lower half held and the film's outer layers rigid. There is no dipole correction. Each material's crystal and surface energy, and an insulator's band edges, were calculated once beforehand, and aren't among this design's timed runs.", "check_against_measurements": {"summary": "The work of adhesion was compared with published wetting, mostly read at second hand (Samsonov 1980, Xiao 1996, Nicholas 1998, Frage 2002, and others). Nearly all is of liquid drops, whose works were divided by 0.78, the median ratio of the liquids' measured tensions to the calculated surface energies. Only six pairs on these crystals were scored, too few for a verdict. Changes between Ag, Cu, Co and Ni on TiN were 0.89 J/m² off, against 1.68 for predicting none. The one change of substrate was 2.7 J/m² off, against a single doubtful angle for Co on ZrN, so the least change is supported only for a change of metal. On TiN and TiC, Ag, Cu, Co and Sn came out 0.5 to 1.2 J/m² too high. Pairs that reacted in the laboratory or were disputed were left out, though some are allowed here, such as Co on TiC. The angle was not scored, and the height is unchecked. Those six are all on the rock salt structure. Two that were found later, Cu on Mo₂C and Ag on Ti₂SnC, were missed by 0.1 and 0.2 J/m². The second was calculated to wet fully, so its value is just twice silver's surface energy. The other structures are unchecked, as are films of Sb, Bi and compounds.", "properties": {"work of adhesion": {"bar": "missed, with an error in a change of 1.30 J/m² where at most 0.45 was allowed, on 4 independent changes where 8 were needed", "least_change_taken_as_resolved": "1.5 J/m²"}}}, "work_of_adhesion_J_per_m2": 2.82, "work_to_part_J_per_m2": 2.82, "work_to_part_before_sides_relax_J_per_m2": 3.87, "work_to_part_by_PET_MAD_J_per_m2": 1.92, "contact_angle_degrees": 70, "metal_surface_energy_J_per_m2": 2.1, "ceramic_surface_energy_mean_of_both_faces_J_per_m2": 1.86, "first_layer_above_highest_ceramic_atom_angstrom": 2.09, "first_layer_to_nearest_ceramic_atom": {"Pd–Ti": {"least_angstrom": 2.36, "mean_angstrom": 2.51}, "Pd–N": {"least_angstrom": 2.24, "mean_angstrom": 2.66}}, "area_angstrom2": 71.4, "film_principal_strains": [0.0236, 0.0236], "angle_as_laid_between_film_shortest_in_plane_bond_and_face_shortest_repeat_degrees": 45.0, "k_mesh": [3, 3, 1], "structure_relaxed_by_PET_MAD": {"cell_angstrom": [[5.975, 5.975, 0.0], [-5.975, 5.975, 0.0], [0.0, 0.0, 25.491]], "elements": ["Ti", "Ti", "Ti", "Ti", "Ti", "Ti", "Ti", "Ti", "N", "N", "N", "N", "N", "N", "N", "N", "Ti", "Ti", "Ti", "Ti", "Ti", "Ti", "Ti", "Ti", "N", "N", "N", "N", "N", "N", "N", "N", "Ti", "Ti", "Ti", "Ti", "Ti", "Ti", "Ti", "Ti", "N", "N", "N", "N", "N", "N", "N", "N", "Ti", "Ti", "Ti", "Ti", "Ti", "Ti", "Ti", "Ti", "N", "N", "N", "N", "N", "N", "N", "N", "Pd", "Pd", "Pd", "Pd", "Pd", "Pd", "Pd", "Pd", "Pd", "Pd", "Pd", "Pd", "Pd", "Pd", "Pd", "Pd", "Pd", "Pd", "Pd", "Pd", "Pd", "Pd", "Pd", "Pd", "Pd", "Pd", "Pd", "Pd", "Pd", "Pd", "Pd", "Pd", "Pd", "Pd", "Pd", "Pd"], "positions_angstrom": [[-1.494, 4.481, 5.66], [-1.494, 7.469, 5.66], [1.494, 1.493, 5.66], [1.494, 4.481, 5.66], [1.494, 7.469, 5.66], [1.494, 10.456, 5.66], [4.481, 4.481, 5.66], [4.481, 7.469, 5.66], [-2.988, 5.975, 5.5], [2.987, 2.987, 5.5], [-0.0, 2.987, 5.5], [-0.0, 5.975, 5.5], [-0.0, 8.963, 5.5], [5.975, 5.975, 5.5], [2.987, 5.975, 5.5], [2.987, 8.963, 5.5], [-2.988, 2.988, 7.657], [-2.988, 5.975, 7.657], [0.0, 0.0, 7.657], [0.0, 2.988, 7.657], [-0.0, 5.975, 7.657], [0.0, 8.963, 7.657], [2.988, 2.988, 7.657], [2.988, 5.975, 7.657], [-1.494, 4.481, 7.657], [-1.494, 7.469, 7.657], [1.494, 1.494, 7.657], [1.494, 4.481, 7.657], [1.494, 7.469, 7.657], [-4.482, 4.481, 7.657], [4.481, 4.481, 7.657], [-1.494, 1.494, 7.657], [-1.494, 4.482, 9.745], [-1.504, 7.48, 9.757], [1.505, 1.505, 9.757], [1.505, 4.472, 9.756], [1.496, 7.471, 9.745], [-4.48, 4.482, 9.745], [4.471, 4.472, 9.757], [-1.494, 1.496, 9.745], [-2.985, 5.974, 9.827], [2.99, 2.988, 9.834], [0.002, 2.988, 9.827], [0.003, 5.975, 9.807], [0.004, 8.963, 9.827], [0.003, 0.0, 9.807], [2.991, 5.976, 9.827], [-2.985, 2.988, 9.82], [2.988, 8.964, 11.929], [-2.984, 5.989, 11.97], [5.977, 5.975, 11.887], [0.014, 2.988, 11.969], [0.002, 5.976, 11.887], [-0.013, 8.963, 11.97], [2.988, 2.988, 12.108], [2.99, 5.963, 11.968], [-1.488, 4.486, 11.903], [-1.49, 7.47, 11.823], [1.494, 1.494, 11.824], [1.494, 4.485, 11.824], [1.494, 7.468, 11.903], [1.494, 10.462, 11.903], [4.486, 4.485, 11.822], [4.486, 7.468, 11.904], [4.928, 10.908, 14.081], [7.012, 8.956, 14.282], [2.975, 12.99, 14.281], [2.975, 8.954, 14.365], [4.927, 7.007, 14.081], [1.025, 10.904, 14.084], [6.998, 12.985, 14.084], [8.951, 10.896, 14.279], [4.914, 14.931, 14.278], [4.999, 12.906, 16.113], [6.927, 10.979, 16.114], [8.95, 8.955, 16.225], [2.975, 10.967, 16.169], [4.987, 8.955, 16.169], [6.927, 6.931, 16.114], [0.962, 8.956, 16.17], [2.976, 6.943, 16.17], [4.999, 5.004, 16.112], [4.966, 10.946, 18.046], [6.958, 8.955, 18.046], [2.974, 12.938, 18.046], [2.974, 8.955, 18.046], [4.966, 6.963, 18.046], [0.983, 10.946, 18.046], [6.958, 12.938, 18.046], [8.95, 10.946, 18.046], [4.966, 14.93, 18.046], [4.966, 12.938, 19.992], [6.958, 10.946, 19.992], [8.95, 8.955, 19.992], [2.974, 10.946, 19.992], [4.966, 8.955, 19.992], [6.958, 6.963, 19.992], [0.983, 8.955, 19.992], [2.974, 6.963, 19.992], [4.966, 4.971, 19.992]]}, "structure_relaxed_by_DFT": {"cell_angstrom": [[5.975, 5.975, 0.0], [-5.975, 5.975, 0.0], [0.0, 0.0, 25.491]], "elements": ["Ti", "Ti", "Ti", "Ti", "Ti", "Ti", "Ti", "Ti", "N", "N", "N", "N", "N", "N", "N", "N", "Ti", "Ti", "Ti", "Ti", "Ti", "Ti", "Ti", "Ti", "N", "N", "N", "N", "N", "N", "N", "N", "Ti", "Ti", "Ti", "Ti", "Ti", "Ti", "Ti", "Ti", "N", "N", "N", "N", "N", "N", "N", "N", "Ti", "Ti", "Ti", "Ti", "Ti", "Ti", "Ti", "Ti", "N", "N", "N", "N", "N", "N", "N", "N", "Pd", "Pd", "Pd", "Pd", "Pd", "Pd", "Pd", "Pd", "Pd", "Pd", "Pd", "Pd", "Pd", "Pd", "Pd", "Pd", "Pd", "Pd", "Pd", "Pd", "Pd", "Pd", "Pd", "Pd", "Pd", "Pd", "Pd", "Pd", "Pd", "Pd", "Pd", "Pd", "Pd", "Pd", "Pd", "Pd"], "positions_angstrom": [[-1.494, 4.481, 5.66], [-1.494, 7.469, 5.66], [1.494, 1.493, 5.66], [1.494, 4.481, 5.66], [1.494, 7.469, 5.66], [1.494, 10.456, 5.66], [4.481, 4.481, 5.66], [4.481, 7.469, 5.66], [-2.988, 5.975, 5.5], [2.987, 2.987, 5.5], [-0.0, 2.987, 5.5], [-0.0, 5.975, 5.5], [-0.0, 8.963, 5.5], [5.975, 5.975, 5.5], [2.987, 5.975, 5.5], [2.987, 8.963, 5.5], [-2.988, 2.988, 7.657], [-2.988, 5.975, 7.657], [0.0, 0.0, 7.657], [0.0, 2.988, 7.657], [0.0, 5.975, 7.657], [0.0, 8.963, 7.657], [2.988, 2.988, 7.657], [2.988, 5.975, 7.657], [-1.494, 4.481, 7.657], [-1.494, 7.469, 7.657], [1.494, 1.494, 7.657], [1.494, 4.481, 7.657], [1.494, 7.469, 7.657], [-4.482, 4.481, 7.657], [4.481, 4.481, 7.657], [-1.494, 1.494, 7.657], [-1.499, 4.477, 9.734], [-1.51, 7.485, 9.747], [1.509, 1.51, 9.747], [1.51, 4.465, 9.747], [1.498, 7.473, 9.734], [-4.478, 4.477, 9.734], [4.465, 4.465, 9.747], [-1.499, 1.498, 9.734], [-2.988, 5.972, 9.82], [2.987, 2.988, 9.829], [-0.004, 2.988, 9.82], [-0.0, 5.975, 9.804], [0.003, 8.963, 9.82], [-0.0, -0.0, 9.804], [2.987, 5.978, 9.82], [-2.988, 2.988, 9.83], [2.987, 8.962, 12.007], [-2.988, 5.99, 11.997], [5.974, 5.975, 11.896], [0.014, 2.988, 11.997], [-0.001, 5.974, 11.896], [-0.015, 8.963, 11.996], [2.987, 2.987, 12.065], [2.987, 5.96, 11.996], [-1.492, 4.484, 11.867], [-1.493, 7.466, 11.762], [1.491, 1.491, 11.763], [1.49, 4.483, 11.762], [1.49, 7.466, 11.868], [1.49, 10.459, 11.868], [4.483, 4.484, 11.761], [4.483, 7.466, 11.868], [4.928, 10.908, 14.014], [7.026, 8.956, 14.252], [2.976, 13.006, 14.251], [2.978, 8.957, 14.364], [4.926, 7.006, 14.016], [1.028, 10.904, 14.016], [7.005, 12.985, 14.018], [8.952, 10.882, 14.249], [4.902, 14.932, 14.249], [5.013, 12.896, 16.056], [6.916, 10.993, 16.056], [8.953, 8.957, 16.181], [2.977, 10.989, 16.106], [5.009, 8.957, 16.106], [6.915, 6.92, 16.057], [0.944, 8.957, 16.106], [2.977, 6.924, 16.106], [5.013, 5.017, 16.055], [4.968, 10.948, 17.969], [6.96, 8.956, 17.969], [2.976, 12.94, 17.969], [2.976, 8.956, 17.969], [4.968, 6.964, 17.969], [0.985, 10.948, 17.969], [6.96, 12.94, 17.969], [8.952, 10.948, 17.969], [4.968, 14.932, 17.969], [4.968, 12.94, 19.914], [6.96, 10.948, 19.914], [8.952, 8.956, 19.914], [2.976, 10.948, 19.914], [4.968, 8.956, 19.914], [6.96, 6.964, 19.914], [0.985, 8.956, 19.914], [2.976, 6.964, 19.914], [4.968, 4.973, 19.914]]}, "run_times": ["search of a film's placings with PET-MAD (100 atoms): 33 s on 16 vCPUs (Intel Xeon).", "r²SCAN+rVV10 relaxation of a slab, 5 runs (36 to 100 atoms): 57 to 312 s each on 16 vCPUs (Intel Xeon)."]}